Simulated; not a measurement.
{"formula": "CrFe6Ge", "space_group": "Pm-3", "property": "optical response and colour of a metal", "method": {"name": "r²SCAN", "program": "dft", "known_error": "In our tests on 21 metals, its reflectance near 633 nm missed the measured one by 4 percentage points in the median, but by 19 to 28 in copper, TiN and AuAl₂, and in an earlier test by 38 in VN."}, "notes": ["The spectrum is that of independent particles, without local fields or spin–orbit coupling. The free electrons' damping isn't calculated, but taken as 0.1 eV. The transitions between bands are smeared by 0.1 eV, and their lifetimes, which would smooth peaks and dips, are left out.", "A reflectance is a flat surface's at normal incidence, and the colour is that of its mirror reflection in daylight. They and ε are means over polarisations. The film is free-standing and has that mean ε, and the sunlight is AM1.5G. The sphere is far smaller than the wavelength, and a value for a range is a mean over photon energy.", "These are the figures of the magnetic order that is given, and can change much with that order. The plasma energy and colour can be far off if the moments are false.", "The lowest plasmon is taken as the first energy at which ε₁ rises through zero with an ε₂ under 2, or under 5 if that zero is sharp. The strongest peak of energy loss can lie far higher. Over 8 eV ε₁ often grazes zero, so the plasmon can be many eV wide, and another zero could have counted. Its energy hasn't been tested against measurement.", "The remaining notes are on the crystal's structure and ground state.", "r²SCAN puts the magnetic metals Cr, Fe and Co too low in energy beside many of their compounds, so one that has been made can seem unstable, most of all where that element is among its competing phases.", "r²SCAN can give a metal moments that are too large, or that the real one lacks, and can choose the wrong order."], "values": {"unscreened_plasma_energy_of_free_electrons_eV": 3.96, "lowest_plasmon_eV": 19.22, "interband_onset_eV": null, "reflectance_percent": {"450 nm": 57, "550 nm": 61, "633 nm": 65, "650 nm": 65}, "permittivity_at_633_nm": {"ε1": -6.7, "ε2": 33}, "interband_ε2": {"0.5 eV": 72, "0.75 eV": 55, "1 eV": 35, "1.25 eV": 30, "1.5 eV": 35, "2 eV": 31, "3 eV": 16, "5 eV": 7.6}, "plasmonic_quality_−ε1/ε2_at_633_nm": 0.2, "colour_CIELAB": {"L*": 83, "a*": 0, "b*": 4, "C*": 4}, "sunlight_absorbed_by_an_opaque_piece_percent": 38, "daylight_through_a_10_nm_film_percent": 17, "absorption_of_a_small_sphere_in_water_um2_per_um3": {"400 to 700 nm": 13, "700 to 1350 nm": 3.8}, "mean_interband_ε2_from_800_to_2500_nm": 44}, "structure": {"cell": {"a": 4.623}, "sites": [["Cr", "1a", 0, 0, 0], ["Fe", "6f", 0.2482, 0, 0.5], ["Ge", "1b", 0.5, 0.5, 0.5]], "relaxed_in": "r²SCAN", "starting_structure": "a calculated one from the Alexandria database"}, "ground_state": {"method": "r²SCAN", "program": "dft", "energy_above_hull_meV_per_atom": 105, "magnetic_order": "ferrimagnetic"}, "notes_on_the_results": {"notes": ["The mean ε₁ first rises through zero at 1.00 eV, but with an ε₂ of 37 that is too damped to count as a plasmon. The lowest zero that is sharp, or has little loss, is the plasmon at 19.22 eV.", "Up to 8 eV, the mean ε₂ of the transitions between bands has a local peak of 41 at 1.7 eV. It is already over 1 at 0.3 eV, the lowest energy that is looked at, so no onset is given. A clear window, in which it stays under 1 just above the plasmon, is looked for only where the plasmon lies under 5 eV.", "The absorption of a small sphere of it in water has no strong, clear peak between 0.5 and 5 eV, but rises to 71 μm² per μm³ by 5 eV. The sphere's plasmon needs ε₁ near −3.5 and a small ε₂."]}, "run_times": {"this_property": ["r²SCAN single point with independent-particle optics (8 atoms, 864 k-points, 138 bands, k·p interpolation between the k-points, spin-polarised): 2.7 min on 4 vCPUs (Intel Xeon)."]}}